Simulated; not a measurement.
{"formula": "MgB2O4", "space_group": "C2/c", "property": "surface energy and band edges", "of": {"face": "(4 0 -1)", "termination": "O, with BO at 0.30 Å beneath it as cut"}, "method": {"name": "r²SCAN on a slab, with HSE06 for the band edges that are marked so", "program": "dft", "known_error": "In our tests on ten faces, ionisation energies were on average 0.4 eV off in HSE06 and 0.8 in r²SCAN, and up to 1.1 and 1.7 too low (MgO), and seven faces' affinities 0.3 and 0.4 eV off on average, and up to 0.9 and 1.2; the surface energy is untested."}, "notes": ["The cut parts groups that share a corner in the crystal, and leaves the bridging O on only one of them. Such a face may bond again in a way that wasn't found, and lie much lower.", "The band edges are the crystal's own, and leave out the face's states in the gap.", "The cut isn't flat, but goes round some atoms.", "The cut breaks 12.4 Mg–O (2.06 to 2.27 Å) and 8.3 B–O (1.45 to 1.52 Å) bonds per nm², for the two new faces together.", "The slab is bare and stoichiometric. A learned potential (PET-OMat) chose its cut and starting positions, from which r²SCAN relaxed it, with its middle held. A reconstruction may have been missed.", "The remaining notes are on the crystal's structure and ground state.", "The gap in r²SCAN is typically 20 to 30% too narrow, by our tests."], "caution": "Some of these results are doubtful; see the notes after them.", "structure": {"cell": {"a": 9.274, "b": 5.597, "c": 4.439, "beta": 108.08}, "sites": [["Mg", "4e", 0, 0.1691, 0.25], ["B", "8f", 0.188, 0.392, 0.879], ["O", "8f", 0.1394, 0.4131, 0.538], ["O", "8f", 0.143, 0.151, 0.9774]], "relaxed_in": "r²SCAN", "starting_structure": "a calculated one from the Open Quantum Materials Database", "slab": {"atoms": 112, "thickness_A": 18.1, "surface_cell": {"a": 5.6, "b": 9.09, "gamma": 107.9}}}, "values": {"surface_energy_J_per_m2": 0.98, "ionisation_energy_eV": 7.79, "electron_affinity_eV": 0.15, "ionisation_energy_hse06_eV": 8.65, "electron_affinity_hse06_eV": -0.09, "gap_at_face_eV": 5.67, "filled_surface_states_above_valence_top_eV": 0.56, "empty_surface_states_below_conduction_bottom_eV": 1.42, "tensile_surface_stress_averaged_over_directions_N_per_m": 0.2, "outer_atoms_move_out_from_slab_middle_A": {"O": 0.17}}, "ground_state": {"method": "r²SCAN", "program": "dft", "energy_above_hull_meV_per_atom": 34, "magnetic_order": "none"}, "notes_on_the_results": {"notes": ["The face's states suggest that broken B–O bonds are left dangling, and a face that rebonds can have a far lower energy and other band edges.", "The gap is wider than any in our tests, so the band edges may be off by more than in those."]}, "run_times": {"this_property": ["The learned potential PET-OMat, first guess at the structure, which DFT may not use (14 atoms): 9 s on 4 vCPUs (AMD EPYC).", "The learned potential PET-OMat, screening and relaxations of candidate slabs, 3 runs (at most 128 atoms): from 94 s (1 face) to 6.4 min (15 faces) on 16 vCPUs, summing to 9.8 min.", "r²SCAN relaxation in a fixed cell (42 atoms, 12 k-points, cell with vacuum, 4 steps): 15 s on 4 vCPUs (AMD EPYC 9R45).", "r²SCAN single point (42 atoms, 20 k-points, cell with vacuum): 6 s on 16 vCPUs (AMD EPYC).", "r²SCAN single point, 2 runs (14 atoms, 120 k-points): 5 to 14 s each on 4 vCPUs (Intel Xeon).", "r²SCAN relaxation in a fixed cell, 5 runs (cell with vacuum): from 12 s (42 atoms, 12 k-points, 7 steps) to 31 s (112 atoms, 6 k-points, 5 steps) on 16 vCPUs (AMD EPYC), summing to 94 s.", "r²SCAN single point, 6 runs (cell with vacuum): from 10 s (70 atoms, 6 k-points) to 28 s (112 atoms, 12 k-points) on 16 vCPUs (AMD EPYC), summing to 1.9 min.", "r²SCAN single point, 3 runs: from 17 s to 42 s (both of those: 42 atoms, 9 k-points, cell with vacuum) on 4 vCPUs, summing to 91 s.", "r²SCAN single point with band energies, 3 runs (cell with vacuum): from 30 s (70 atoms, 20 k-points, bands at 33 k-points) to 58 s (112 atoms, 12 k-points, bands at 22 k-points) on 16 vCPUs (AMD EPYC), summing to 2.3 min.", "r²SCAN single point with band energies, 2 runs (14 atoms, bands at 1 k-point): 6 s (60 k-points) and 7 s (64 k-points) on 4 vCPUs (AMD EPYC).", "HSE06 single point with band energies (14 atoms, 60 k-points, bands at 1 k-point): 10 s on 16 vCPUs (AMD EPYC).", "HSE06 single point, 3 runs (cell with vacuum): from 24 s (42 atoms, 9 k-points) to 70 s (70 atoms, 6 k-points) on 16 vCPUs (AMD EPYC), summing to 2.1 min.", "Together these used 4.9 vCPU-hours.", "These runs were for 3 cuts of its faces together."]}}